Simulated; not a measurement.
{"property": "core-level binding energies and their shifts (XPS)", "surface": "fluorinated bixbyite Y₂O₃(111), with 3.1 bridging F per nm²", "species": "Hacac (acetylacetone (enol)), after a reaction on the surface. It is split into C5H7O2 (bonded to the surface's Y) and H (bonded to the surface's O). Within the adsorbate 1 O–H bond opened.", "structure_from": "r²SCAN+rVV10 in our DFT code relaxed it, after a search with a learned potential. That search was for the whole adsorbate and met this product on the way, so other products may lie lower, and the barrier to it wasn't calculated. In that functional it lies at -2.65 eV from the clean slab and the free adsorbate.", "series": ["Core levels of the products of the adsorption of Hacac on fluorinated crystalline oxides, changing the oxide", "Core levels of the products of the adsorption of Hacac on bixbyite Y₂O₃(111), changing how the surface is ended"], "slab": "The slab was cut from the bulk crystal, with 3 trilayers, of which the lowest is held. Some of the top layer's O were each exchanged for two F, at places that were sought with the learned potential PET-MAD and ranked in r²SCAN+rVV10. Its back has the same ending, which is held too. Here its cell has 12 F, 68 O, 48 Y, 5 C and 8 H in all, on 1.94 nm², which makes 0.52 of the added species per nm².", "definition": "A binding energy is the energy that takes one electron out of that atom's core shell, with the other electrons relaxed and the nuclei held, as in the main line of an X-ray photoelectron spectrum (XPS). It counts from the clean face's vacuum level, with the substrate's own lines held where they are on the clean face, as spectra are aligned in practice. A measured spectrum counts from the sample's Fermi level, and so lies several eV lower, so it's the distances between the lines here, the substrate's included, that compare with one. A shift is this line less the other, so that a positive one is a higher binding energy. Its initial-state part is the change in the depth of the shell's Kohn–Sham level without a hole, and its final-state part is the rest, which is negative where the hole is better screened. Satellites, multiplets and vibrations are left out.", "method": "Plane-wave PAW DFT in VASP 6.6.1, in r²SCAN, HSE06 and PBEsol, all on that one structure, with a cutoff of 450 eV, real-space projectors, Gaussian smearing of 0.05 eV, the Γ point, and the Coulomb kernel cut off across the vacuum. The PAW files are F, O, Y_sv, C and H. Each energy is the difference of two self-consistent total energies, with and without the hole (ΔSCF). The hole is spherical and has no spin, and the rest of the core is frozen. The runs have no spin. The electron leaves the slab. Our own classical correction turns the thin slab, with a hole in every cell, into a thick solid with one hole. It treats the hole as a charge in a layered dielectric (after Komsa and Pasquarello, Phys. Rev. Lett. 110, 095505, 2013), whose permittivity is the slab's own answer to a field in r²SCAN. With a hole the bands' fillings are held, with few or no empty bands, so VASP's warnings of too few bands and of their order are expected. The energy is minimised until a step gains under 3 meV, or for at most 16 steps (twice, if those still gain over 30), in PBEsol from the ground state's orbitals, and then in each other functional from the last one's. That aims at the state which grows out of the ground state, though where the hole pulls an empty level down, electrons can drift into it. Charges are Bader's, from critic2, and count the hole's own. They're only a rough guide to a shift, since a hole makes its atom's basin swell, and the border between two atoms of one element moves easily. So a species' gain of Bader electrons overstates what the hole draws from the slab, most of all where its atom is bonded to the surface. A bond here is a distance within about 0.4 Å of the sum of two covalent radii.", "scale": "The calculation gives only differences, so each functional is made to match one measured line of each element, which no shift depends on: O 1s at 539.9 eV in H2O gas (as given by Ozaki et al., 2016); C 1s at 290.84 eV in CH4 gas (as given by Wang and Chong, 2025); Y 3d5/2 at 155.8 eV from the Fermi level in yttrium (as given by the X-Ray Data Booklet), with HSE06 made to match r²SCAN on YCp3 gas instead. ", "known_errors": "Our lab check was on OH, water and small molecules on oxides, half of them on TiO₂. r²SCAN missed 14 measured shifts between two lines of one element in one sample by 0.30 eV on average, or 11% of their mean size (HSE06 by 0.31 eV and PBEsol by 0.29 eV), and by 1.1 at most, and had the right sign in 14 of the 14 of 0.2 eV or more. It missed 4 distances between lines of unlike elements by 0.34 eV on average, or 0.16% (HSE06 by 0.26 eV and PBEsol by 0.53 eV), and by 0.5 at most. That met our own marks. It had no case like this one, with such a species on this sort of substrate, so these values' errors may be larger. A transition metal's own line in a compound is less sure: r²SCAN missed 6 measured shifts of Ti, Cr, Fe and Co between gases by 0.45 eV on average, or 18% (HSE06 by 0.30 eV). The scale of Y is set in a metallic crystal, and carries over to other materials less well. On such scales r²SCAN's binding energies of gases were off from measurements by -0.1 to +0.1 eV for Sn, -1.2 to -0.3 eV for Ti, -1.1 to -0.3 eV for Cr, +0.3 to +0.4 eV for Fe and +0.2 to +0.9 eV for Co (at most 0.3%), and no other element was tested. A distance between such a line and another element's has that error too, and shifts between like compounds should be surer. On the molecules by which we chose the PAW files, r²SCAN's shifts differed on average from those of all-electron PySCF, whose whole core relaxes, by 0.03 eV for O (2%; 8 molecules; 0.05 eV in the final-state part alone), 0.05 eV for C (1%; 10 molecules; 0.03 eV in the final-state part alone) and 0.01 eV for Y (1%; 3 molecules; 0.03 eV in the final-state part alone). In tests on a few insulators and semiconductors, a line moved by 0.03 eV on average and 0.16 at most with the holes twice as far apart, at the same coverage (21 holes, in PBEsol); by 0.03 eV on average and 0.10 at most with a thicker slab (9 holes, in PBEsol); by 0.01 eV on average and 0.08 at most with a finer k-mesh (15 holes, in PBEsol); by 0.03 eV on average and 0.13 at most with a cutoff of 600 eV and exact projectors (9 holes, in r²SCAN). Between our thin slabs of one compound, the distance of the substrate's own lines from each other varies by up to about 0.4 eV (0.7 in SrTiO₃). No shift of a surface species from a free molecule was checked against measurements, and such a one also has the error of the face's vacuum level. The lines are for this coverage, and include the field of the species in the other cells. In three PBEsol tests outside metals, a quarter of the coverage moved a line by 0.14 to 0.37 eV, or 14 to 27% of the species' change to the vacuum level. A line also depends on its structure: bonds 0.02 Å shorter moved one molecule's Hf 4f by 0.22 eV.", "substrate": {"about": "Its own lines are of a hole on one atom near the clean slab's middle, which is only 4 Å under its outermost atoms, moved by their initial-state shifts to the mean of that element's atoms there.", "binding_energy_eV": {"Y 3d5/2": {"r²SCAN": 160.91, "HSE06": 161.03, "PBEsol": 160.84}, "O 1s": {"r²SCAN": 533.97, "HSE06": 533.92, "PBEsol": 534.22}}, "standard_deviation_of_those_atoms'_levels_in_r²SCAN_eV": {"Y": 0.19, "O": 0.12}, "electronic_permittivity_in_the_slab's_middle_in_r²SCAN": 3.8, "change_of_the_vacuum_level_from_the_clean_face's_in_r²SCAN_eV": -0.27}, "lines": [{"line": "O 1s", "atom": "O1", "which_is": "O in C5H7O2, bonded to C, and to 2 Y of the surface", "atoms_like_it_with_itself": 1, "bond_lengths_ang": {"C": [1.29], "surface Y": [2.55, 2.59]}, "height_over_the_clean_face's_outermost_heavy_atom_ang": 0.1, "binding_energy_eV": {"r²SCAN": 536.5, "HSE06": 536.43, "PBEsol": 536.57}, "shifts": [{"from": "the substrate's own line", "eV": {"r²SCAN": 2.53, "HSE06": 2.51, "PBEsol": 2.35}, "initial-state_part_in_r²SCAN_eV": 1.86, "final-state_part_in_r²SCAN_eV": 0.67}, {"from": "free Hacac's O bonded to C", "eV": {"r²SCAN": -0.71, "HSE06": -0.75, "PBEsol": -0.76}, "initial-state_part_in_r²SCAN_eV": 0.62, "final-state_part_in_r²SCAN_eV": -1.33}], "in_r²SCAN": {"bader_charge_without_and_with_the_hole_e": [-1.29, -0.77], "species'_gain_of_bader_electrons_with_the_hole": 0.14, "correction_for_the_hole's_images_already_included_eV": 1.85}}, {"line": "C 1s", "atom": "C2", "which_is": "C in C5H7O2, bonded to O and 2 C", "atoms_like_it_with_itself": 2, "bond_lengths_ang": {"O": [1.26], "C": [1.41, 1.5]}, "height_over_the_clean_face's_outermost_heavy_atom_ang": 1.9, "doubt": "Its energy was slow to settle, probably as electrons drifted into a level that the hole pulls down. So every functional's value may include some or all of that transfer, and a measured line may be split, or lie higher. ", "binding_energy_eV": {"r²SCAN": 291.83, "HSE06": 292.08, "PBEsol": 291.77}, "shifts": [{"from": "free Hacac's C bonded to O and 2 C (the mean of 2 such atoms, at 292.87 eV in r²SCAN)", "eV": {"r²SCAN": -1.03, "HSE06": -0.96, "PBEsol": -1.08}, "initial-state_part_in_r²SCAN_eV": 0.2, "final-state_part_in_r²SCAN_eV": -1.23}], "in_r²SCAN": {"bader_charge_without_and_with_the_hole_e": [0.84, -0.33], "species'_gain_of_bader_electrons_with_the_hole": 0.21, "range_of_the_like_atoms'_initial-state_shifts_from_this_one_eV": [0.0, 0.07], "correction_for_the_hole's_images_already_included_eV": 1.93}}, {"line": "O 1s", "atom": "O3", "which_is": "O in C5H7O2, bonded to C, and to Y of the surface", "atoms_like_it_with_itself": 1, "bond_lengths_ang": {"C": [1.26], "surface Y": [2.3]}, "height_over_the_clean_face's_outermost_heavy_atom_ang": 0.9, "binding_energy_eV": {"r²SCAN": 536.26, "HSE06": 536.22, "PBEsol": 536.33}, "shifts": [{"from": "the substrate's own line", "eV": {"r²SCAN": 2.28, "HSE06": 2.3, "PBEsol": 2.11}, "initial-state_part_in_r²SCAN_eV": 1.47, "final-state_part_in_r²SCAN_eV": 0.81}, {"from": "free Hacac's O bonded to C", "eV": {"r²SCAN": -0.96, "HSE06": -0.97, "PBEsol": -1.0}, "initial-state_part_in_r²SCAN_eV": 0.23, "final-state_part_in_r²SCAN_eV": -1.19}], "in_r²SCAN": {"bader_charge_without_and_with_the_hole_e": [-1.27, -0.75], "species'_gain_of_bader_electrons_with_the_hole": 0.15, "correction_for_the_hole's_images_already_included_eV": 1.89}}, {"line": "C 1s", "atom": "C4", "which_is": "C in C5H7O2, bonded to 3 H and C", "atoms_like_it_with_itself": 2, "bond_lengths_ang": {"H": [1.09, 1.09, 1.09], "C": [1.5]}, "height_over_the_clean_face's_outermost_heavy_atom_ang": 3.0, "binding_energy_eV": {"r²SCAN": 290.03, "HSE06": 290.1, "PBEsol": 290.01}, "shifts": [{"from": "free Hacac's C bonded to 3 H and C (the mean of 2 such atoms, at 291.05 eV in r²SCAN, which lie from 290.88 to 291.21)", "eV": {"r²SCAN": -1.01, "HSE06": -0.99, "PBEsol": -1.03}, "initial-state_part_in_r²SCAN_eV": -0.08, "final-state_part_in_r²SCAN_eV": -0.93}], "in_r²SCAN": {"bader_charge_without_and_with_the_hole_e": [-0.04, -1.12], "species'_gain_of_bader_electrons_with_the_hole": 0.1, "range_of_the_like_atoms'_initial-state_shifts_from_this_one_eV": [0.0, 0.24], "correction_for_the_hole's_images_already_included_eV": 2.08}}, {"line": "C 1s", "atom": "C5", "which_is": "C in C5H7O2, bonded to H and 2 C", "atoms_like_it_with_itself": 1, "bond_lengths_ang": {"H": [1.08], "C": [1.39, 1.41]}, "height_over_the_clean_face's_outermost_heavy_atom_ang": 2.1, "binding_energy_eV": {"r²SCAN": 289.11, "HSE06": 289.13, "PBEsol": 289.18}, "shifts": [{"from": "free Hacac's C bonded to H and 2 C", "eV": {"r²SCAN": -1.03, "HSE06": -1.03, "PBEsol": -1.06}, "initial-state_part_in_r²SCAN_eV": 0.1, "final-state_part_in_r²SCAN_eV": -1.13}], "in_r²SCAN": {"bader_charge_without_and_with_the_hole_e": [-0.05, -1.25], "species'_gain_of_bader_electrons_with_the_hole": 0.13, "correction_for_the_hole's_images_already_included_eV": 1.97}}, {"line": "Y 3d5/2", "atom": "Y6", "which_is": "surface Y bonded to 5 O, and to 2 O of the species", "atoms_like_it_with_itself": 1, "bond_lengths_ang": {"O": [2.18, 2.25, 2.35, 2.36, 2.48], "species O": [2.3, 2.59]}, "height_over_the_clean_face's_outermost_heavy_atom_ang": -1.4, "binding_energy_eV": {"r²SCAN": 161.41, "HSE06": 161.55, "PBEsol": 161.29}, "shifts": [{"from": "the substrate's own line", "eV": {"r²SCAN": 0.5, "HSE06": 0.53, "PBEsol": 0.46}, "initial-state_part_in_r²SCAN_eV": 0.44, "final-state_part_in_r²SCAN_eV": 0.06}], "in_r²SCAN": {"bader_charge_without_and_with_the_hole_e": [2.25, 2.57], "correction_for_the_hole's_images_already_included_eV": 1.66}}, {"line": "O 1s", "atom": "O7", "which_is": "surface O bonded to H and 3 Y", "atoms_like_it_with_itself": 1, "bond_lengths_ang": {"H": [0.97], "Y": [2.33, 2.34, 2.48]}, "height_over_the_clean_face's_outermost_heavy_atom_ang": -0.6, "binding_energy_eV": {"r²SCAN": 536.43, "HSE06": 536.42, "PBEsol": 536.47}, "shifts": [{"from": "the substrate's own line", "eV": {"r²SCAN": 2.46, "HSE06": 2.5, "PBEsol": 2.25}, "initial-state_part_in_r²SCAN_eV": 1.28, "final-state_part_in_r²SCAN_eV": 1.18}], "in_r²SCAN": {"bader_charge_without_and_with_the_hole_e": [-1.42, -0.91], "correction_for_the_hole's_images_already_included_eV": 1.7}}, {"line": "Y 3d5/2", "atom": "Y8", "which_is": "surface Y bonded to 5 O, and to O of the species", "atoms_like_it_with_itself": 1, "bond_lengths_ang": {"O": [2.24, 2.25, 2.26, 2.27, 2.35], "species O": [2.55]}, "height_over_the_clean_face's_outermost_heavy_atom_ang": -1.4, "binding_energy_eV": {"r²SCAN": 161.37, "HSE06": 161.49, "PBEsol": 161.26}, "shifts": [{"from": "the substrate's own line", "eV": {"r²SCAN": 0.46, "HSE06": 0.47, "PBEsol": 0.42}, "initial-state_part_in_r²SCAN_eV": 0.47, "final-state_part_in_r²SCAN_eV": -0.01}], "in_r²SCAN": {"bader_charge_without_and_with_the_hole_e": [2.22, 2.52], "correction_for_the_hole's_images_already_included_eV": 1.63}}], "agreement_of_the_functionals": {"shifts_whose_sign_they_agree_on": 10, "shifts_whose_sign_they_disagree_on": 0, "their_mean_span": "0.10 eV, or 8% of the shifts' mean size"}, "clean_face's_top_atoms'_binding_energies_in_r²SCAN_eV": ["Y bonded to 4 O and 2 F, 1.0 Å deep: 161.66", "O bonded to 3 Y, 0.5 Å deep: 533.51", "Y bonded to 5 O and F, 1.2 Å deep: 161.37", "Y bonded to 3 O and 3 F, 1.3 Å deep: 162.01", "Y bonded to 5 O, 1.1 Å deep: 160.96", "O bonded to 4 Y, 1.8 Å deep: 533.85"], "structure": {"about": "In Å, with z along the outward normal. The atoms with lines are numbered, and the rest of the species and the slab's nearest atoms follow.", "cell_ang": [[14.966, 0.0, 0.0], [-7.483, 12.961, 0.0], [0.0, 0.0, 23.0]], "atoms": ["O1 0.00 0.00 0.00", "C2 -2.26 0.51 1.84", "O3 -2.45 1.20 0.81", "C4 -3.33 0.56 2.89", "C5 -1.11 -0.27 2.08", "Y6 -1.86 1.10 -1.42", "O7 -1.98 3.46 -0.68", "Y8 1.96 0.62 -1.50", "C 1.23 -1.08 1.73", "C -0.02 -0.41 1.22", "H 2.11 -0.47 1.48", "H 1.38 -2.04 1.23", "H 1.20 -1.25 2.80", "H -1.02 -0.73 3.06", "H -4.20 0.03 2.49", "H -3.03 0.10 3.83", "H -3.63 1.59 3.06", "H -2.09 3.36 0.27", "O -2.08 -1.03 -1.84", "F 2.07 -3.81 0.05", "O 3.86 -0.36 -0.83", "O 0.16 1.95 -1.88", "O 1.55 -1.57 -1.88", "O 1.83 0.60 -3.76", "Y -4.09 4.02 -1.50", "Y 0.17 4.14 -1.31", "O -1.82 1.04 -3.77", "O 3.57 2.23 -2.08", "O -4.05 1.76 -2.01", "F -4.60 -0.59 0.16", "Y -0.43 -2.53 -1.54", "O -3.78 6.01 -0.61", "F 1.90 3.52 0.05", "O -0.38 4.20 -3.49", "Y 3.55 -2.51 -1.27", "O -0.19 6.31 -0.79", "O -3.56 4.09 -3.64", "Y 1.76 -1.62 -4.16", "Y 3.59 1.92 -4.32", "Y 5.45 0.97 -1.45", "Y 0.12 2.09 -4.16"]}, "run_times": ["the ground state of a slab in VASP, in PBEsol and then r²SCAN and then HSE06, with its answer to a field (141 atoms): 6,719 s on 16 vCPUs (AMD EPYC).", "a core hole of a slab in VASP, in PBEsol and then r²SCAN and then HSE06, 8 runs (141 atoms): 2,492 to 5,812 s each on 16 vCPUs (AMD EPYC, Intel Xeon)."]}